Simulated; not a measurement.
{"property": "core-level binding energies and their shifts (XPS)", "surface": "AlN(0001), with three F for every four top Al atoms", "species": "ZnEt2 (diethylzinc), after a reaction on the surface. It is split into C2H5Zn (bonded to the surface's F) and C2H5 (bonded to the surface's Al). Within the adsorbate 1 Zn–C bond opened. Within the slab 6 Al–F bonds opened.", "structure_from": "r²SCAN+rVV10 in our DFT code relaxed it, after a search with a learned potential. That search was for the whole adsorbate and met this product on the way, so other products may lie lower, and the barrier to it wasn't calculated. In that functional it lies at -3.19 eV from the clean slab and the free adsorbate.", "series": ["Core levels of the products of the adsorption of ZnEt2 on F-ended (0001) faces of semiconductors, changing the compound", "Core levels of the products of the adsorption of ZnEt2 on AlN(0001), changing how the surface is ended"], "slab": "The slab was cut from the bulk crystal, with 4 bilayers, and H on three in four of the back's N atoms, which fills its bands. The lowest 2 bilayers and those H are held. The top's arrangement is the lowest in DFT of several that annealing with the learned potential PET-MAD-S proposed. Here its cell has 48 N, 48 Al, 19 H, 9 F, Zn and 4 C in all, on 1.00 nm², which makes 1.00 of the added species per nm². The slab is undoped, so the field of the crystal's spontaneous polarisation isn't screened by carriers. Its lowest empty level lies at its back, which narrows its gap and can take an adsorbate's electron. In the pattern that was calculated for this cell, two F in three lean into uneven bridges.", "definition": "A binding energy is the energy that takes one electron out of that atom's core shell, with the other electrons relaxed and the nuclei held, as in the main line of an X-ray photoelectron spectrum (XPS). It counts from the clean face's vacuum level, with the substrate's own lines held where they are on the clean face, as spectra are aligned in practice. A measured spectrum counts from the sample's Fermi level, and so lies several eV lower, so it's the distances between the lines here, the substrate's included, that compare with one. A shift is this line less the other, so that a positive one is a higher binding energy. Its initial-state part is the change in the depth of the shell's Kohn–Sham level without a hole, and its final-state part is the rest, which is negative where the hole is better screened. Satellites, multiplets and vibrations are left out.", "method": "Plane-wave PAW DFT in VASP 6.6.1, in r²SCAN, HSE06 and PBEsol, all on that one structure, with a cutoff of 450 eV, real-space projectors, Gaussian smearing of 0.05 eV, the Γ point, and the Coulomb kernel cut off across the vacuum. The PAW files are N_GW, Al_GW, H, F, Zn and C. Each energy is the difference of two self-consistent total energies, with and without the hole (ΔSCF). The hole is spherical and has no spin, and the rest of the core is frozen. The runs have no spin. The electron leaves the slab. Our own classical correction turns the thin slab, with a hole in every cell, into a thick solid with one hole. It treats the hole as a charge in a layered dielectric (after Komsa and Pasquarello, Phys. Rev. Lett. 110, 095505, 2013), whose permittivity is the slab's own answer to a field in r²SCAN. With a hole the bands' fillings are held, with few or no empty bands, so VASP's warnings of too few bands and of their order are expected. The energy is minimised until a step gains under 3 meV, or for at most 16 steps (twice, if those still gain over 30), in PBEsol from the ground state's orbitals, and then in each other functional from the last one's. That aims at the state which grows out of the ground state, though where the hole pulls an empty level down, electrons can drift into it. Charges are Bader's, from critic2, and count the hole's own. They're only a rough guide to a shift, since a hole makes its atom's basin swell, and the border between two atoms of one element moves easily. So a species' gain of Bader electrons overstates what the hole draws from the slab, most of all where its atom is bonded to the surface. A bond here is a distance within about 0.4 Å of the sum of two covalent radii.", "scale": "The calculation gives only differences, so each functional is made to match one measured line of each element, which no shift depends on: Zn 2p3/2 at 1021.8 eV from the Fermi level in zinc (as given by the X-Ray Data Booklet), with HSE06 made to match r²SCAN on ZnMe2 gas instead; C 1s at 290.84 eV in CH4 gas (as given by Wang and Chong, 2025); Al 2p3/2 at 72.7 eV from the Fermi level in aluminium (as given by Preobrajenski et al., 2021), with HSE06 made to match r²SCAN on AlCl3 gas instead; F 1s at 694.31 eV in HF gas (as given by Beach, 1985); N 1s at 405.52 eV in NH3 gas (as given by Jana and Herbert, 2023). ", "known_errors": "Our lab check was on OH, water and small molecules on oxides, half of them on TiO₂. r²SCAN missed 14 measured shifts between two lines of one element in one sample by 0.30 eV on average, or 11% of their mean size (HSE06 by 0.31 eV and PBEsol by 0.29 eV), and by 1.1 at most, and had the right sign in 14 of the 14 of 0.2 eV or more. It missed 4 distances between lines of unlike elements by 0.34 eV on average, or 0.16% (HSE06 by 0.26 eV and PBEsol by 0.53 eV), and by 0.5 at most. That met our own marks. It had no case like this one, with such a species on this sort of substrate, so these values' errors may be larger. The scale of Zn and Al is set in a metallic crystal, and carries over to other materials less well. On such scales r²SCAN's binding energies of gases were off from measurements by -0.1 to +0.1 eV for Sn, -1.2 to -0.3 eV for Ti, -1.1 to -0.3 eV for Cr, +0.3 to +0.4 eV for Fe and +0.2 to +0.9 eV for Co (at most 0.3%), and no other element was tested. A distance between such a line and another element's has that error too, and shifts between like compounds should be surer. On the molecules by which we chose the PAW files, r²SCAN's shifts differed on average from those of all-electron PySCF, whose whole core relaxes, by 0.14 eV for Zn (6%; 3 molecules; 0.29 eV in the final-state part alone), 0.05 eV for C (1%; 10 molecules; 0.03 eV in the final-state part alone), 0.15 eV for Al (6%; 6 molecules; 0.09 eV in the final-state part alone), 0.03 eV for F (3%; 8 molecules; 0.01 eV in the final-state part alone) and 0.04 eV for N (1%; 8 molecules; 0.02 eV in the final-state part alone). In tests on a few insulators and semiconductors, a line moved by 0.03 eV on average and 0.16 at most with the holes twice as far apart, at the same coverage (21 holes, in PBEsol); by 0.03 eV on average and 0.10 at most with a thicker slab (9 holes, in PBEsol); by 0.01 eV on average and 0.08 at most with a finer k-mesh (15 holes, in PBEsol); by 0.03 eV on average and 0.13 at most with a cutoff of 600 eV and exact projectors (9 holes, in r²SCAN). Between our thin slabs of one compound, the distance of the substrate's own lines from each other varies by up to about 0.4 eV (0.7 in SrTiO₃). No shift of a surface species from a free molecule was checked against measurements, and such a one also has the error of the face's vacuum level. The lines are for this coverage, and include the field of the species in the other cells. In three PBEsol tests outside metals, a quarter of the coverage moved a line by 0.14 to 0.37 eV, or 14 to 27% of the species' change to the vacuum level. A line also depends on its structure: bonds 0.02 Å shorter moved one molecule's Hf 4f by 0.22 eV.", "not_calculated": "The lines of 1 further sort of atom in or beside the species.", "substrate": {"about": "Its own lines are of a hole on one atom near the clean slab's middle, which is only 5 Å under its outermost atoms, moved by their initial-state shifts to the mean of that element's atoms there.", "doubt": "This polar slab has a field of its own, which tilted the inner levels by about 0.38 eV a bilayer in a PBEsol test of one ending. That lowers the top's lines against the substrate's own by roughly 0.55 eV, which isn't taken out, and can be most of a shift.", "binding_energy_eV": {"Al 2p3/2": {"r²SCAN": 80.04, "HSE06": 80.06, "PBEsol": 79.88}, "N 1s": {"r²SCAN": 403.33, "HSE06": 403.48, "PBEsol": 403.47}}, "standard_deviation_of_those_atoms'_levels_in_r²SCAN_eV": {"Al": 0.25, "N": 0.09}, "electronic_permittivity_in_the_slab's_middle_in_r²SCAN": 4.3, "change_of_the_vacuum_level_from_the_clean_face's_in_r²SCAN_eV": 0.45}, "lines": [{"line": "Zn 2p3/2", "atom": "Zn1", "which_is": "Zn in C2H5Zn, bonded to C, and to 3 F of the surface", "atoms_like_it_with_itself": 1, "bond_lengths_ang": {"C": [1.92], "surface F": [2.04, 2.11, 2.13]}, "height_over_the_clean_face's_outermost_heavy_atom_ang": 1.2, "binding_energy_eV": {"r²SCAN": 1027.88, "HSE06": 1027.95, "PBEsol": 1027.82}, "shifts": [{"from": "free ZnEt2's Zn bonded to 2 C", "eV": {"r²SCAN": -0.54, "HSE06": -0.46, "PBEsol": -0.54}, "initial-state_part_in_r²SCAN_eV": -0.32, "final-state_part_in_r²SCAN_eV": -0.22}], "in_r²SCAN": {"bader_charge_without_and_with_the_hole_e": [1.09, 1.67], "species'_gain_of_bader_electrons_with_the_hole": 0.15, "correction_for_the_hole's_images_already_included_eV": 3.73}}, {"line": "C 1s", "atom": "C2", "which_is": "C in C2H5, bonded to 2 H and C, and to Al of the surface", "atoms_like_it_with_itself": 1, "bond_lengths_ang": {"H": [1.09, 1.09], "C": [1.54], "surface Al": [1.99]}, "height_over_the_clean_face's_outermost_heavy_atom_ang": 0.3, "binding_energy_eV": {"r²SCAN": 288.92, "HSE06": 289.0, "PBEsol": 289.06}, "shifts": [{"from": "free ZnEt2's C bonded to 2 H, C and Zn", "eV": {"r²SCAN": -0.53, "HSE06": -0.47, "PBEsol": -0.55}, "initial-state_part_in_r²SCAN_eV": 0.53, "final-state_part_in_r²SCAN_eV": -1.06}], "in_r²SCAN": {"bader_charge_without_and_with_the_hole_e": [-0.67, -1.31], "species'_gain_of_bader_electrons_with_the_hole": 0.2, "correction_for_the_hole's_images_already_included_eV": 3.4}}, {"line": "C 1s", "atom": "C3", "which_is": "C in C2H5, bonded to 3 H and C, and to Al of the surface", "atoms_like_it_with_itself": 1, "bond_lengths_ang": {"H": [1.09, 1.11, 1.11], "C": [1.54], "surface Al": [2.36]}, "height_over_the_clean_face's_outermost_heavy_atom_ang": 0.4, "binding_energy_eV": {"r²SCAN": 290.83, "HSE06": 290.89, "PBEsol": 290.84}, "shifts": [{"from": "free ZnEt2's C bonded to 3 H and C", "eV": {"r²SCAN": 0.46, "HSE06": 0.52, "PBEsol": 0.44}, "initial-state_part_in_r²SCAN_eV": 2.01, "final-state_part_in_r²SCAN_eV": -1.55}], "in_r²SCAN": {"bader_charge_without_and_with_the_hole_e": [-0.2, -1.2], "species'_gain_of_bader_electrons_with_the_hole": 0.17, "correction_for_the_hole's_images_already_included_eV": 3.41}}, {"line": "C 1s", "atom": "C4", "which_is": "C in C2H5Zn, bonded to 2 H, C and Zn", "atoms_like_it_with_itself": 1, "bond_lengths_ang": {"H": [1.09, 1.09], "C": [1.53], "Zn": [1.92]}, "height_over_the_clean_face's_outermost_heavy_atom_ang": 3.1, "binding_energy_eV": {"r²SCAN": 288.89, "HSE06": 288.86, "PBEsol": 289.17}, "shifts": [{"from": "free ZnEt2's C bonded to 2 H, C and Zn", "eV": {"r²SCAN": -0.57, "HSE06": -0.61, "PBEsol": -0.45}, "initial-state_part_in_r²SCAN_eV": 0.26, "final-state_part_in_r²SCAN_eV": -0.83}], "in_r²SCAN": {"bader_charge_without_and_with_the_hole_e": [-0.28, -1.15], "species'_gain_of_bader_electrons_with_the_hole": 0.14, "correction_for_the_hole's_images_already_included_eV": 3.94}}, {"line": "C 1s", "atom": "C5", "which_is": "C in C2H5Zn, bonded to 3 H and C", "atoms_like_it_with_itself": 1, "bond_lengths_ang": {"H": [1.09, 1.09, 1.09], "C": [1.53]}, "height_over_the_clean_face's_outermost_heavy_atom_ang": 3.1, "binding_energy_eV": {"r²SCAN": 289.41, "HSE06": 289.39, "PBEsol": 289.55}, "shifts": [{"from": "free ZnEt2's C bonded to 3 H and C", "eV": {"r²SCAN": -0.96, "HSE06": -0.98, "PBEsol": -0.86}, "initial-state_part_in_r²SCAN_eV": -0.16, "final-state_part_in_r²SCAN_eV": -0.8}], "in_r²SCAN": {"bader_charge_without_and_with_the_hole_e": [0.03, -1.08], "species'_gain_of_bader_electrons_with_the_hole": 0.11, "correction_for_the_hole's_images_already_included_eV": 3.98}}, {"line": "Al 2p3/2", "atom": "Al6", "which_is": "surface Al bonded to 3 N, and to C of the species", "atoms_like_it_with_itself": 1, "bond_lengths_ang": {"N": [1.93, 1.94, 1.94], "species C": [1.99]}, "height_over_the_clean_face's_outermost_heavy_atom_ang": -1.6, "binding_energy_eV": {"r²SCAN": 79.13, "HSE06": 79.14, "PBEsol": 79.02}, "shifts": [{"from": "the substrate's own line", "eV": {"r²SCAN": -0.91, "HSE06": -0.92, "PBEsol": -0.85}, "initial-state_part_in_r²SCAN_eV": -1.01, "final-state_part_in_r²SCAN_eV": 0.1}], "in_r²SCAN": {"bader_charge_without_and_with_the_hole_e": [2.35, 2.5], "correction_for_the_hole's_images_already_included_eV": 3.19}}, {"line": "Al 2p3/2", "atom": "Al7", "which_is": "surface Al bonded to 3 N, and to C of the species", "atoms_like_it_with_itself": 1, "bond_lengths_ang": {"N": [1.85, 1.87, 1.88], "species C": [2.36]}, "height_over_the_clean_face's_outermost_heavy_atom_ang": -1.8, "binding_energy_eV": {"r²SCAN": 80.5, "HSE06": 80.56, "PBEsol": 80.3}, "shifts": [{"from": "the substrate's own line", "eV": {"r²SCAN": 0.46, "HSE06": 0.5, "PBEsol": 0.42}, "initial-state_part_in_r²SCAN_eV": 0.38, "final-state_part_in_r²SCAN_eV": 0.08}], "in_r²SCAN": {"bader_charge_without_and_with_the_hole_e": [2.4, 2.57], "correction_for_the_hole's_images_already_included_eV": 3.16}}, {"line": "F 1s", "atom": "F8", "which_is": "surface F bonded to Al, and to Zn of the species", "atoms_like_it_with_itself": 3, "bond_lengths_ang": {"Al": [1.7], "species Zn": [2.13]}, "height_over_the_clean_face's_outermost_heavy_atom_ang": -0.1, "binding_energy_eV": {"r²SCAN": 691.42, "HSE06": 691.37, "PBEsol": 691.35}, "in_r²SCAN": {"bader_charge_without_and_with_the_hole_e": [-0.85, -0.05], "range_of_the_like_atoms'_initial-state_shifts_from_this_one_eV": [-0.07, 0.22], "correction_for_the_hole's_images_already_included_eV": 3.41}}, {"line": "Al 2p3/2", "atom": "Al9", "which_is": "surface Al bonded to 3 N", "atoms_like_it_with_itself": 1, "bond_lengths_ang": {"N": [1.82, 1.82, 1.83]}, "height_over_the_clean_face's_outermost_heavy_atom_ang": -2.0, "doubt": "Its energy was slow to settle, probably as electrons drifted into a level that the hole pulls down. So every functional's value may include some or all of that transfer, and a measured line may be split, or lie higher. ", "binding_energy_eV": {"r²SCAN": 80.73, "HSE06": 80.91, "PBEsol": 80.67}, "shifts": [{"from": "the substrate's own line", "eV": {"r²SCAN": 0.69, "HSE06": 0.86, "PBEsol": 0.79}, "initial-state_part_in_r²SCAN_eV": 0.52, "final-state_part_in_r²SCAN_eV": 0.17}], "in_r²SCAN": {"bader_charge_without_and_with_the_hole_e": [2.38, 2.49], "correction_for_the_hole's_images_already_included_eV": 3.25}}, {"line": "Al 2p3/2", "atom": "Al10", "which_is": "surface Al bonded to F and 3 N", "atoms_like_it_with_itself": 1, "bond_lengths_ang": {"F": [1.72], "N": [1.88, 1.89, 1.9]}, "height_over_the_clean_face's_outermost_heavy_atom_ang": -1.8, "binding_energy_eV": {"r²SCAN": 80.01, "HSE06": 80.04, "PBEsol": 79.83}, "shifts": [{"from": "the substrate's own line", "eV": {"r²SCAN": -0.03, "HSE06": -0.01, "PBEsol": -0.05}, "initial-state_part_in_r²SCAN_eV": -0.34, "final-state_part_in_r²SCAN_eV": 0.31}], "in_r²SCAN": {"bader_charge_without_and_with_the_hole_e": [2.43, 2.77], "correction_for_the_hole's_images_already_included_eV": 3.18}}], "agreement_of_the_functionals": {"shifts_whose_sign_they_agree_on": 8, "shifts_whose_sign_they_disagree_on": 0, "other_shifts_within_0.1_eV_of_zero_in_one_or_more": 1, "their_mean_span": "0.10 eV, or 17% of the shifts' mean size"}, "clean_face's_top_atoms'_binding_energies_in_r²SCAN_eV": ["F bonded to Al, 0.0 Å deep: 690.78", "Al bonded to 3 N and 2 F, 1.7 Å deep: 81.33", "F bonded to 2 Al, 0.5 Å deep: 692.13", "Al bonded to F and 3 N, 1.7 Å deep: 80.08", "Al bonded to F and 3 N, 1.8 Å deep: 80.69"], "structure": {"about": "In Å, with z along the outward normal. The atoms with lines are numbered, and the rest of the species and the slab's nearest atoms follow.", "cell_ang": [[10.752, 0.0, 0.0], [-5.376, 9.311, 0.0], [0.0, 0.0, 25.0]], "atoms": ["Zn1 0.00 0.00 0.00", "C2 -2.47 3.44 -0.98", "C3 -3.80 4.20 -0.84", "C4 -0.01 -0.58 1.84", "C5 0.35 -2.07 1.91", "Al6 -1.91 3.16 -2.87", "Al7 -4.50 4.65 -3.04", "F8 -1.68 0.07 -1.30", "Al9 0.82 7.78 -3.28", "Al10 0.82 1.57 -2.99", "H -4.70 3.64 -1.18", "H -4.10 4.40 0.20", "H -3.75 5.25 -1.20", "H -1.70 4.03 -0.47", "H -2.57 2.50 -0.44", "H 1.34 -2.26 1.51", "H 0.33 -2.42 2.95", "H -0.36 -2.68 1.35", "H -1.00 -0.39 2.25", "H 0.70 0.03 2.40", "Al -1.84 0.04 -3.00", "F 0.69 1.42 -1.29", "N -0.09 9.33 -3.61", "N -0.06 6.22 -3.62", "N 2.63 7.79 -3.58", "N -2.75 4.71 -3.64", "N -5.42 3.11 -3.58", "N -5.43 6.20 -3.55", "N -0.10 3.12 -3.54", "N 2.61 1.59 -3.57", "N -0.07 0.01 -3.62", "N -2.75 1.57 -3.60", "F 0.79 -1.44 -1.32", "F -1.84 6.35 -1.35", "F -4.53 1.32 -1.33", "F -7.07 3.24 -1.30", "F 0.79 4.75 -1.29", "Al -4.54 1.54 -2.97", "N 0.83 7.78 -6.07", "Al -1.86 6.26 -3.01", "Al 2.65 7.78 -5.49", "Al -0.09 9.35 -5.50", "Al -0.07 6.21 -5.50", "Al -2.75 4.68 -5.49"]}, "run_times": ["the ground state of a slab in VASP, in PBEsol and then r²SCAN and then HSE06, with its answer to a field (129 atoms): 689 s on 16 vCPUs (Intel Xeon).", "a core hole of a slab in VASP, in PBEsol and then r²SCAN and then HSE06, 10 runs (129 atoms): 367 to 756 s each on 16 vCPUs (AMD EPYC, Intel Xeon)."]}